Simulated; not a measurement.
{"material": "amorphous Al₈₅Si₁₀Ta₅ oxide", "family": "amorphous high-κ oxides", "design": {"base": "Al", "second": "Ta", "second_percent": 5, "third": "Si", "third_percent": 10, "fourth": null, "fourth_percent": 0, "nitrogen": 0}, "nominal_atomic_percent": {"Al": 32.69, "O": 61.54, "Si": 3.85, "Ta": 1.92}, "method": "One cell of this glass, which learned potentials quenched from the melt and DFT then relaxed. One cell's values scatter about the glass's. Springs kept the hot anions from pairing. So fast a quench leaves more disorder than a real glass has, and the composition may really crystallise or unmix. VASP then calculated the cells in r²SCAN+rVV10 at one k-point, without spin. A cell counts as relaxed if no force is over 0.15 eV/Å. A learned potential proposes how the ions follow a strain or a field, and directions in which it slides are pinned. That can leave one cell's modulus a fifth too high. The moduli are Voigt's averages, an upper bound. Neighbours are counted within 1.32 times the cation's usual distance to its three nearest anions, and their means are over the cations. The mean bond length averages each kind of bond's median. The formation energy is from the elements' crystals and molecules, whose runs had their own cutoff and k-meshes, with no correction. The electrons' responses are plain r²SCAN's. The spectrum is of independent electrons on a finer mesh, with the empty bands raised by HSE06's shift. Tauc's line is fitted where α is 30,000 to 200,000 per cm, and no gap is given where it ends well below the cells' lowest transitions. The index is at 633 nm, from ε∞ in a finite field, with that spectrum's dispersion.", "check_against_measurements": {"summary": "Against measurements on dense films and bulk glasses of oxides and oxynitrides, this method's mean error, and its root-mean-square error in a change, were: density 1% low and 5% (45 cases); Young's modulus 18% low and 21% (29 cases); index 1% high and 3% (34 cases); dielectric constant κ 3% low and 37% (76 cases); Tauc gap 13% low and 23% (31 cases, and 1 with no value). Over amorphous materials of all sorts, they were 1% high and 2% for 50 bond lengths, and 1% high and 13% for 53 coordination numbers. No formation energy or thermal conductivity was compared.", "properties": {"density": {"bar": "met", "least_change_taken_as_resolved": "12%"}, "Young's modulus": {"bar": "missed, with an error in a change of 21% (23% among films), against a bar of 11% and 64% for predicting no change", "least_change_taken_as_resolved": "26%"}, "refractive index": {"bar": "missed, with an error in a change of 4.1% among films, against a bar of 3.5% and 19% for predicting no change", "least_change_taken_as_resolved": "7%"}, "dielectric constant κ": {"bar": "missed, with an error in a change of 37% (45% among films), against a bar of 15% and 90% for predicting no change", "least_change_taken_as_resolved": "57%"}, "Tauc gap": {"bar": "missed, with an error in a change of 23%, against a bar of 9% and 39% for predicting no change", "least_change_taken_as_resolved": "26%"}, "mean bond length": {"bar": "missed, with an error in a change of 2.7% among films, against a bar of 2% and 22% for predicting no change", "least_change_taken_as_resolved": "4%"}, "mean coordination number": {"bar": "missed, with an error in a change of 13% (15% among films), against a bar of 10% and 69% for predicting no change", "least_change_taken_as_resolved": "17%"}}}, "atoms_in_the_cell": {"Al": 32, "O": 61, "Si": 4, "Ta": 2}, "density_g_per_cm3": 3.569, "youngs_modulus_gpa": 142.713, "mean_coordination": 4.658, "mean_bond_length_angstrom": 1.809, "formation_energy_ev_per_atom": -3.19, "static_dielectric_constant": 9.371, "refractive_index": 1.701, "tauc_gap_ev": 5.041, "bulk_modulus_gpa": 108.654, "shear_modulus_gpa": 55.7, "electronic_dielectric_constant": 2.846, "hse06_gap_between_levels_at_gamma_ev": 4.859, "failures": [], "structure_from_the_learned_potential": {"cubic_cell_side_angstrom": 10.255, "positions_angstrom": {"Al": [[4.766, 0.741, 2.094], [3.21, 1.351, 4.961], [0.517, 8.506, 5.048], [7.565, 9.935, 0.523], [1.047, 3.612, 3.938], [5.172, 8.184, 9.076], [4.697, 5.771, 1.373], [5.068, 1.999, 6.982], [6.531, 2.034, 4.592], [0.92, 1.203, 6.793], [7.267, 4.461, 5.972], [0.038, 0.613, 9.692], [9.401, 6.113, 9.895], [8.259, 2.62, 7.723], [9.902, 1.125, 2.331], [8.826, 4.041, 3.124], [6.084, 3.586, 2.172], [1.833, 6.852, 7.375], [4.314, 5.284, 4.428], [5.367, 8.184, 3.419], [5.706, 3.654, 9.307], [1.405, 4.829, 1.518], [2.641, 9.628, 7.863], [9.752, 5.606, 6.634], [2.254, 2.319, 1.066], [0.571, 3.667, 9.001], [8.8, 0.015, 5.877], [8.505, 2.908, 0.264], [8.251, 8.455, 8.472], [4.734, 0.804, 9.647], [6.241, 9.556, 6.035], [2.009, 9.789, 2.816]], "O": [[9.242, 1.504, 6.757], [0.126, 4.88, 2.79], [8.61, 4.294, 7.218], [1.789, 3.724, 0.039], [5.612, 0.332, 7.322], [1.208, 0.233, 8.448], [8.091, 6.44, 3.145], [4.865, 1.866, 5.165], [2.756, 0.598, 6.538], [3.776, 3.294, 6.798], [8.566, 1.21, 1.145], [5.323, 4.232, 0.655], [4.301, 7.018, 10.172], [0.597, 7.06, 6.123], [1.266, 2.77, 7.635], [3.096, 0.841, 3.264], [1.922, 7.856, 8.822], [9.115, 8.409, 4.595], [0.981, 5.229, 7.866], [5.074, 4.786, 2.977], [0.312, 9.967, 5.941], [5.652, 5.055, 8.331], [6.786, 8.635, 9.494], [2.123, 8.601, 4.211], [5.549, 5.29, 5.784], [7.463, 3.673, 4.327], [9.52, 4.388, 10.009], [0.34, 10.056, 3.171], [0.747, 6.364, 0.493], [1.74, 2.382, 5.171], [6.62, 8.037, 4.682], [2.078, 3.362, 2.454], [9.63, 2.196, 9.192], [6.713, 2.79, 6.602], [7.73, 8.804, 1.884], [7.791, 3.752, 1.714], [3.704, 1.408, 0.773], [4.654, 9.302, 2.381], [7.857, 9.112, 6.886], [5.288, 7.468, 7.454], [7.276, 2.886, 9.259], [9.02, 9.641, 9.609], [8.208, 6.075, 5.668], [4.643, 9.377, 5.055], [3.284, 5.787, 7.096], [2.821, 8.253, 6.633], [4.136, 7.073, 4.335], [7.302, 0.48, 4.979], [5.996, 0.525, 0.562], [9.806, 2.539, 3.367], [0.354, 4.443, 5.465], [4.77, 2.292, 8.764], [7.989, 6.48, 0.53], [2.117, 8.879, 1.316], [0.89, 1.176, 0.954], [3.964, 9.537, 9.083], [5.862, 1.984, 2.844], [2.907, 5.917, 1.609], [9.158, 6.928, 8.354], [5.861, 7.0, 2.073], [2.72, 4.692, 4.662]], "Si": [[3.441, 8.331, 5.148], [8.034, 7.252, 4.568], [4.937, 5.907, 7.216], [7.488, 7.227, 1.81]], "Ta": [[2.38, 7.395, 0.341], [2.157, 4.054, 6.457]]}}, "structure_relaxed_by_dft": {"cubic_cell_side_angstrom": 10.249, "positions_angstrom": {"Al": [[4.768, 0.741, 2.088], [3.201, 1.355, 4.959], [0.522, 8.489, 5.039], [7.559, 9.931, 0.522], [1.05, 3.623, 3.942], [5.173, 8.183, 9.064], [4.701, 5.768, 1.368], [5.063, 1.992, 6.976], [6.527, 2.034, 4.593], [0.921, 1.201, 6.774], [7.261, 4.455, 5.967], [0.038, 0.614, 9.685], [9.408, 6.105, 9.889], [8.257, 2.61, 7.712], [9.883, 1.128, 2.329], [8.821, 4.057, 3.117], [6.084, 3.585, 2.177], [1.83, 6.852, 7.376], [4.305, 5.278, 4.423], [5.358, 8.178, 3.425], [5.702, 3.648, 9.301], [1.412, 4.837, 1.522], [2.628, 9.617, 7.862], [9.733, 5.613, 6.652], [2.253, 2.322, 1.073], [0.571, 3.658, 8.999], [8.802, 10.248, 5.857], [8.496, 2.904, 0.262], [8.251, 8.448, 8.468], [4.727, 0.804, 9.641], [6.24, 9.549, 6.033], [1.995, 9.792, 2.82]], "O": [[9.237, 1.493, 6.741], [0.133, 4.902, 2.8], [8.601, 4.287, 7.217], [1.792, 3.722, 0.039], [5.6, 0.326, 7.319], [1.201, 0.237, 8.439], [8.088, 6.434, 3.143], [4.858, 1.861, 5.159], [2.757, 0.589, 6.529], [3.769, 3.281, 6.798], [8.557, 1.212, 1.134], [5.322, 4.227, 0.656], [4.308, 7.01, 10.158], [0.601, 7.048, 6.119], [1.263, 2.762, 7.631], [3.091, 0.844, 3.264], [1.911, 7.863, 8.815], [9.107, 8.407, 4.605], [0.983, 5.226, 7.873], [5.075, 4.787, 2.976], [0.322, 9.944, 5.942], [5.64, 5.044, 8.321], [6.788, 8.625, 9.489], [2.122, 8.605, 4.209], [5.542, 5.281, 5.775], [7.456, 3.673, 4.319], [9.517, 4.379, 10.014], [0.324, 10.054, 3.172], [0.762, 6.351, 0.488], [1.719, 2.369, 5.173], [6.61, 8.022, 4.684], [2.074, 3.368, 2.456], [9.623, 2.193, 9.178], [6.709, 2.785, 6.586], [7.732, 8.806, 1.886], [7.786, 3.751, 1.708], [3.699, 1.41, 0.773], [4.658, 9.296, 2.379], [7.853, 9.106, 6.885], [5.29, 7.469, 7.441], [7.271, 2.876, 9.245], [9.019, 9.632, 9.603], [8.2, 6.068, 5.671], [4.653, 9.363, 5.046], [3.281, 5.788, 7.084], [2.821, 8.246, 6.635], [4.121, 7.062, 4.338], [7.297, 0.474, 4.974], [5.991, 0.525, 0.56], [9.802, 2.555, 3.347], [0.354, 4.446, 5.474], [4.764, 2.29, 8.757], [7.998, 6.482, 0.526], [2.108, 8.89, 1.321], [0.884, 1.183, 0.954], [3.956, 9.528, 9.084], [5.862, 1.98, 2.842], [2.913, 5.919, 1.607], [9.159, 6.915, 8.338], [5.858, 6.999, 2.07], [2.714, 4.664, 4.656]], "Si": [[3.438, 8.333, 5.149], [8.027, 7.245, 4.568], [4.937, 5.906, 7.204], [7.485, 7.228, 1.805]], "Ta": [[2.39, 7.406, 0.345], [2.15, 4.058, 6.464]]}}, "run_times": ["melt and quench on the learned potential PET-MAD-S 1.6 (with VASP's single points, to correct its pressure), 6 runs (99 to 104 atoms): 5,189 to 5,403 s each on 4 vCPUs (AMD EPYC).", "r²SCAN+rVV10 relaxation in VASP, 6 runs (99 to 104 atoms): 254 to 345 s each on 16 vCPUs (AMD EPYC).", "r²SCAN response to a field in VASP, 4 runs (99 to 101 atoms): 646 to 977 s each on 16 vCPUs (AMD EPYC).", "r²SCAN+rVV10 force constants in VASP, 4 runs (99 to 101 atoms): 448 to 662 s each on 16 vCPUs (AMD EPYC, Intel Xeon).", "r²SCAN+rVV10 elastic constants in VASP, 6 runs (99 to 104 atoms): 568 to 913 s each on 16 vCPUs (AMD EPYC, Intel Xeon).", "HSE06 levels in VASP, 4 runs (99 to 101 atoms): 124 to 155 s each on 16 vCPUs (AMD EPYC, Intel Xeon).", "r²SCAN optical spectrum in VASP, 4 runs (99 to 101 atoms): 341 to 500 s each on 16 vCPUs (AMD EPYC)."]}